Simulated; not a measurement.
{"material": "amorphous Si₈₁H₁₉ at 2.246 g/cm³", "family": "covalent amorphous films", "design": {"base": "Si", "second": "H", "second_percent": 19, "third": null, "third_percent": 0, "fourth": null, "fourth_percent": 0, "packing": 100}, "nominal_atomic_percent": {"H": 19.0, "Si": 81.0}, "method": "One cell of this glass, which learned potentials quenched from the melt and DFT then relaxed. One cell's values scatter about the glass's. Springs hindered gas molecules from forming while it was hot, and where there is Si they also hinder any O from bonding to C or H. The density is an input. So fast a quench leaves far more dangling bonds than a real film has, and the composition may really crystallise or unmix. VASP then calculated the cells in r²SCAN+rVV10 at one k-point, without spin. A learned potential proposes how the ions follow a strain or a field, and directions in which it slides are pinned. That can leave one cell's modulus a fifth too high. The moduli are Voigt's averages, an upper bound. Neighbours are counted within 0.4 Å of the sum of their covalent radii but not across four-membered rings, and their means are over the atoms other than hydrogen. The mean bond length averages each kind of bond's median, and leaves out bonds to hydrogen. The formation energy is from the elements' crystals and molecules, with no correction. The electrons' responses are plain r²SCAN's. The spectrum is of independent electrons on a finer mesh, with the empty bands raised by HSE06's shift. The index is at 633 nm, from ε∞ in a finite field, with that spectrum's dispersion.", "check_against_measurements": {"summary": "Against measurements on deposited films, at their measured densities, this method's mean error, and its root-mean-square error in a change, were: Young's modulus 15% high and 31% (9 cases, and 4 with no value); index 31% high and 76% (10 cases, and 7 with no value); dielectric constant κ 4% low and 23% (13 cases, and 1 with no value). Over amorphous materials of all sorts, they were 1% high and 2% for 50 bond lengths, and 1% high and 13% for 53 coordination numbers. The index did no better than predicting no change. No formation energy or thermal conductivity was compared.", "properties": {"Young's modulus": {"bar": "missed, with an error in a change of 31%, against a bar of 22% and 143% for predicting no change", "least_change_taken_as_resolved": "37%"}, "dielectric constant κ": {"bar": "missed, with an error in a change of 23%, against a bar of 15% and 40% for predicting no change", "least_change_taken_as_resolved": "27%"}, "mean bond length": {"bar": "missed, with an error in a change of 2.7% among films, against a bar of 2% and 22% for predicting no change", "least_change_taken_as_resolved": "4%"}, "mean coordination number": {"bar": "missed, with an error in a change of 13% (15% among films), against a bar of 10% and 69% for predicting no change", "least_change_taken_as_resolved": "17%"}}, "failed": {"refractive index": "an error in a change of 76%, against a bar of 3.5% and 18% for predicting no change"}}, "atoms_in_the_cell": {"H": 22, "Si": 94}, "density_g_per_cm3": 2.246, "youngs_modulus_gpa": 98.175, "mean_coordination": 4.0, "mean_bond_length_angstrom": 2.329, "formation_energy_ev_per_atom": 0.254, "pressure_gpa": 3.434, "bulk_modulus_gpa": 64.905, "shear_modulus_gpa": 39.336, "hse06_gap_between_levels_at_gamma_ev": 0.465, "failures": ["It gave no response to a field. Its gap in r²SCAN is under 0.25 eV, which is too narrow for a finite field."], "structure_from_the_learned_potential": {"cubic_cell_side_angstrom": 12.532, "positions_angstrom": {"H": [[2.871, 11.17, 11.904], [7.187, 11.56, 10.68], [6.636, 9.628, 11.252], [1.747, 8.211, 10.785], [4.882, 0.176, 6.627], [0.563, 7.828, 0.527], [3.755, 8.6, 12.069], [2.142, 6.932, 0.79], [5.204, 11.879, 12.074], [12.388, 11.353, 11.892], [0.428, 0.835, 10.226], [10.474, 5.299, 4.329], [4.381, 12.527, 8.687], [0.154, 11.533, 9.521], [2.695, 1.392, 9.521], [4.547, 8.208, 9.97], [8.18, 10.768, 7.826], [6.444, 0.548, 8.464], [3.194, 9.912, 8.817], [1.491, 9.763, 0.677], [7.363, 8.631, 9.551], [11.24, 9.431, 12.186]], "Si": [[0.142, 1.821, 11.293], [9.369, 10.191, 4.169], [0.63, 5.326, 10.833], [12.355, 4.254, 4.122], [12.363, 4.885, 6.472], [3.417, 2.664, 4.535], [5.645, 11.994, 5.581], [11.628, 0.368, 2.096], [11.515, 0.727, 5.461], [7.243, 1.836, 11.19], [7.573, 6.032, 4.922], [10.912, 1.519, 0.21], [3.965, 3.766, 10.276], [6.719, 8.841, 12.505], [7.129, 3.8, 12.397], [5.524, 9.711, 5.457], [2.272, 10.029, 7.648], [0.475, 8.63, 7.927], [9.609, 11.944, 5.645], [10.972, 9.26, 6.993], [6.796, 1.936, 8.872], [12.126, 10.674, 10.6], [10.171, 0.875, 8.66], [6.438, 10.345, 1.699], [3.431, 2.733, 6.908], [1.543, 4.038, 1.499], [9.674, 4.089, 9.273], [4.603, 5.862, 5.896], [8.496, 11.66, 11.38], [11.269, 2.161, 3.681], [10.235, 10.969, 2.176], [12.041, 5.096, 1.931], [4.488, 12.161, 3.551], [8.473, 6.443, 2.141], [4.486, 7.733, 2.426], [10.816, 8.519, 4.787], [1.107, 3.198, 7.521], [9.637, 11.148, 7.873], [1.469, 12.158, 7.423], [10.665, 3.847, 0.531], [3.196, 9.574, 5.547], [3.086, 5.971, 7.803], [9.676, 6.545, 4.135], [11.563, 6.762, 10.147], [5.651, 7.87, 6.825], [8.638, 4.208, 1.557], [2.018, 4.448, 9.238], [9.887, 10.331, 10.134], [1.169, 6.758, 6.806], [5.0, 3.997, 0.823], [3.235, 0.824, 8.249], [7.933, 0.83, 2.775], [4.761, 7.643, 0.088], [5.214, 3.555, 8.33], [4.105, 10.199, 2.324], [8.273, 11.692, 1.185], [7.153, 9.514, 3.746], [4.71, 7.255, 8.845], [2.12, 4.322, 3.701], [7.937, 5.042, 10.552], [8.759, 7.874, 0.402], [5.568, 0.745, 12.437], [1.433, 0.242, 1.745], [1.943, 7.715, 4.9], [0.422, 8.583, 10.216], [9.434, 6.705, 11.13], [10.853, 5.726, 8.119], [2.145, 5.665, 0.028], [11.467, 3.741, 10.851], [9.461, 1.146, 10.951], [7.568, 6.69, 7.081], [6.648, 7.335, 3.265], [6.408, 5.58, 8.82], [9.023, 2.786, 3.403], [5.736, 1.134, 2.239], [1.787, 2.054, 0.336], [6.197, 4.205, 5.004], [12.277, 1.225, 7.643], [0.246, 8.525, 3.569], [2.457, 0.688, 3.797], [8.781, 2.513, 7.78], [9.564, 7.576, 7.663], [10.623, 9.053, 0.953], [7.657, 0.466, 5.087], [5.182, 3.263, 3.086], [1.741, 10.308, 3.836], [2.466, 10.876, 0.782], [8.824, 8.349, 9.68], [4.295, 5.549, 11.803], [12.173, 7.46, 1.621], [7.932, 2.732, 5.556], [3.378, 6.276, 3.91], [0.984, 12.092, 5.156], [3.938, 2.324, 12.092]]}}, "structure_relaxed_by_dft": {"cubic_cell_side_angstrom": 12.532, "positions_angstrom": {"H": [[2.86, 11.118, 11.81], [7.257, 11.564, 10.632], [6.697, 9.638, 11.242], [1.796, 8.205, 10.746], [4.9, 0.253, 6.608], [0.485, 7.795, 0.359], [3.73, 8.625, 12.068], [2.113, 6.925, 0.88], [5.225, 11.861, 12.005], [12.424, 11.355, 11.964], [0.352, 0.828, 10.204], [10.422, 5.244, 4.445], [4.408, 12.438, 8.68], [0.279, 11.56, 9.579], [2.742, 1.327, 9.585], [4.462, 8.227, 9.992], [8.189, 10.766, 7.859], [6.457, 0.536, 8.459], [3.229, 9.816, 8.707], [1.49, 9.74, 0.657], [7.462, 8.728, 9.554], [11.063, 9.498, 12.137]], "Si": [[0.114, 1.83, 11.268], [9.345, 10.16, 4.177], [0.621, 5.323, 10.872], [12.39, 4.27, 4.139], [12.354, 4.855, 6.489], [3.469, 2.643, 4.549], [5.622, 11.996, 5.578], [11.67, 0.367, 2.117], [11.52, 0.769, 5.487], [7.244, 1.852, 11.205], [7.55, 6.058, 4.964], [10.931, 1.529, 0.243], [3.948, 3.773, 10.309], [6.72, 8.822, 12.479], [7.091, 3.823, 12.397], [5.409, 9.719, 5.411], [2.275, 9.996, 7.568], [0.459, 8.648, 7.918], [9.638, 11.939, 5.636], [10.975, 9.257, 6.933], [6.793, 1.926, 8.884], [12.224, 10.702, 10.642], [10.166, 0.884, 8.678], [6.447, 10.35, 1.668], [3.46, 2.685, 6.945], [1.535, 3.988, 1.485], [9.638, 4.111, 9.287], [4.585, 5.872, 5.894], [8.537, 11.66, 11.39], [11.284, 2.176, 3.689], [10.267, 10.974, 2.211], [12.048, 5.102, 1.932], [4.458, 12.144, 3.542], [8.472, 6.434, 2.172], [4.498, 7.736, 2.418], [10.842, 8.483, 4.724], [1.124, 3.18, 7.546], [9.651, 11.12, 7.894], [1.482, 12.143, 7.431], [10.637, 3.853, 0.563], [3.062, 9.612, 5.402], [3.048, 6.006, 7.819], [9.67, 6.5, 4.176], [11.589, 6.771, 10.151], [5.623, 7.905, 6.813], [8.603, 4.207, 1.564], [2.004, 4.459, 9.265], [9.985, 10.338, 10.181], [1.132, 6.759, 6.774], [4.976, 4.003, 0.866], [3.268, 0.773, 8.29], [7.95, 0.834, 2.77], [4.742, 7.66, 0.072], [5.213, 3.555, 8.373], [4.123, 10.211, 2.273], [8.314, 11.682, 1.194], [7.119, 9.53, 3.741], [4.671, 7.306, 8.843], [2.149, 4.277, 3.682], [7.913, 5.107, 10.581], [8.746, 7.87, 0.446], [5.572, 0.717, 12.416], [1.472, 0.187, 1.74], [1.908, 7.67, 4.85], [0.445, 8.581, 10.228], [9.469, 6.732, 11.16], [10.859, 5.73, 8.13], [2.126, 5.672, 0.082], [11.434, 3.756, 10.869], [9.473, 1.168, 10.983], [7.543, 6.728, 7.117], [6.649, 7.341, 3.283], [6.368, 5.616, 8.852], [9.03, 2.793, 3.406], [5.739, 1.089, 2.233], [1.776, 2.011, 0.31], [6.218, 4.221, 5.012], [12.286, 1.205, 7.684], [0.276, 8.539, 3.495], [2.435, 0.704, 3.808], [8.77, 2.518, 7.78], [9.574, 7.578, 7.649], [10.609, 9.063, 0.967], [7.659, 0.45, 5.102], [5.241, 3.237, 3.103], [1.64, 10.442, 3.721], [2.484, 10.85, 0.714], [8.906, 8.364, 9.678], [4.271, 5.551, 11.845], [12.183, 7.468, 1.543], [7.943, 2.735, 5.558], [3.382, 6.249, 3.885], [0.964, 12.122, 5.169], [3.947, 2.322, 12.127]]}}, "run_times": ["melt and quenches on learned NEPs in LAMMPS, and an anneal on PET-MAD-S 1.6, 6 runs (115 to 116 atoms): 5,440 to 5,522 s each on 4 vCPUs (AMD EPYC).", "r²SCAN+rVV10 relaxation in VASP, 6 runs (115 to 116 atoms): 159 to 945 s each on 16 vCPUs (AMD EPYC, Intel Xeon).", "r²SCAN response to a field in VASP, 2 runs (115 to 116 atoms): 897 to 1,106 s each on 16 vCPUs (AMD EPYC).", "r²SCAN+rVV10 force constants in VASP, 2 runs (115 to 116 atoms): 339 to 343 s each on 16 vCPUs (AMD EPYC).", "r²SCAN+rVV10 elastic constants in VASP, 6 runs (115 to 116 atoms): 503 to 673 s each on 16 vCPUs (AMD EPYC, Intel Xeon).", "HSE06 levels in VASP, 4 runs (115 to 116 atoms): 74 to 367 s each on 16 vCPUs (AMD EPYC).", "r²SCAN optical spectrum in VASP, 4 runs (115 to 116 atoms): 205 to 349 s each on 16 vCPUs (AMD EPYC).", "r²SCAN response to a field in VASP, with no result, 2 runs: 36 to 47 s each on 16 vCPUs (AMD EPYC)."]}